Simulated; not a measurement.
{"formula": "Ba3GeO5", "space_group": "P4/ncc", "property": "band gap under pressure", "method": {"name": "r²SCAN, from cells of slightly less and more volume with the shape and atoms relaxed, at 0 K", "program": "dft", "known_error": "In our tests of r²SCAN on nine mostly stiff crystals without moments, the gap's dE/d ln V was on average 1.0 eV from the measured one and its dE/dP 7 meV per GPa, though a soft crystal's error per GPa can be many times that."}, "notes": ["The remaining notes are on the crystal's structure and ground state.", "The gap in r²SCAN is typically 20 to 30% too narrow, by our tests."], "values": {"gap_slope_with_pressure_meV_per_GPa": 21.1, "gap_slope_with_log_volume_eV": -1.28, "least_direct_gap_slope_with_log_volume_eV": -1.28, "hydrostatic_bulk_modulus_GPa": 60.9}, "structure": {"origin_choice": 2, "cell": {"a": 7.339, "c": 11.675}, "sites": [["Ba", "4c", 0.25, 0.25, -0.0009], ["Ba", "8f", 0.066, 0.934, 0.25], ["Ge", "4b", 0.75, 0.25, 0], ["O", "4c", 0.25, 0.25, 0.2752], ["O", "16g", 0.0985, 0.6356, 0.4074]], "relaxed_in": "r²SCAN", "starting_structure": "a calculated one from the Materials Project"}, "ground_state": {"method": "r²SCAN", "program": "dft", "energy_above_hull_meV_per_atom": 0, "band_gap_eV": 3.78, "magnetic_order": "none"}, "notes_on_the_results": {"notes": ["With 2% less and more volume (steps of 0.02 in ln V), and the shape and atoms relaxed, the pressure changes by +1.32 and −1.11 GPa, which is a bulk modulus of 60.9 GPa. Each 1% of volume changes a by 0.43% and c by 0.14%.", "The r²SCAN gap changes by +24 meV when squeezed and by −27 meV when stretched, so dE/d ln V is −1.28 eV and dE/dP is 21.1 meV per GPa.", "The gap stays direct, so the least direct gap has nearly the same slope."]}, "run_times": {"this_property": ["r²SCAN relaxation in a fixed cell, 7 runs (36 atoms, 64 k-points): from 16 s (1 step) to 43 s (4 steps) on 16 vCPUs (AMD EPYC), summing to 3.6 min.", "r²SCAN single point with band energies, 3 runs (36 atoms, bands at 21 k-points): from 14 s to 20 s (both of those: 18 k-points) on 16 vCPUs (AMD EPYC), summing to 53 s.", "Together these used 72 vCPU-minutes."]}}